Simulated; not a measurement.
{"formula": "Hg5Se4S", "space_group": "R3m", "property": "lattice thermal conductivity", "of": {"temperature_K": 600}, "method": {"name": "the phonons' Boltzmann equation by relaxation times, with three-phonon and isotope scattering but none by electrons, and wave-like tunnelling between branches, on forces from r²SCAN+rVV10", "program": "The DFT code and phono3py 4.13, with our own scripts for the force constants", "known_error": "In our tests near 300 K, some in PBEsol, crystals that were too anharmonic for this method or had imaginary modes came out at 0.3 to 4 times the measured value."}, "notes": ["Se and S are ordered here on sites with like surroundings, over which a real sample may mix them at random. The conductivity is the ordered model's. Scattering by disorder is left out, so the disordered alloy's may be several times lower, above all where it mixes unlike masses.", "An element's sites are numbered in the order in which the structure lists them.", "The supercells' electrons are smeared by 0.2 eV, which weakens any anomaly that comes from the Fermi surface.", "Wavevectors q are in the reciprocal axes of the conventional cell.", "The values leave out spin–orbit coupling."], "caution": "Some of these results are doubtful; see the notes after them.", "structure": {"cell": {"a": 4.307, "c": 52.844}, "sites": [["Hg", "3a", 0, 0, 0], ["Hg", "3a", 0, 0, 0.1977], ["Hg", "3a", 0, 0, 0.3956], ["Hg", "3a", 0, 0, 0.5987], ["Hg", "3a", 0, 0, 0.7966], ["Se", "3a", 0, 0, 0.1475], ["Se", "3a", 0, 0, 0.5485], ["Se", "3a", 0, 0, 0.7464], ["Se", "3a", 0, 0, 0.9495], ["S", "3a", 0, 0, 0.3473]], "relaxed_in": "r²SCAN+rVV10", "starting_structure": "a calculated one from the Alexandria database"}, "values": {"conductivity_W_per_m_K": null}, "ground_state": {"method": "r²SCAN+rVV10", "program": "dft", "energy_above_hull_meV_per_atom": 32, "magnetic_order": "none"}, "notes_on_the_results": {"notes": ["The conductivity isn't settled, since the fitted force constants give imaginary phonons, among them one of 4i cm⁻¹ at q = (0, 1/2, 1) (in the Brillouin zone of R3m), moving the atoms mostly perpendicular to c, with 86% of its kinetic energy on Hg (28% on Hg5 and 21% on Hg2) and 14% on Se, which may be the fit's error or a real instability.", "With the imaginary modes simply left out, phono3py gives 0.36 W/(m K) at 600 K, as a mean over directions, with principal values from 0.33 to 0.38. That is by relaxation times and tunnelling, and without four-phonon scattering. It may be far off, and counts as no value. In our test in DFT, five real crystals with modes of up to 110i cm⁻¹ came out at 0.3 to 1.9 times their measured conductivities.", "In r²SCAN+rVV10 the crystal has no gap, or one of under 0.1 eV. Heat that electrons carry, which is most of a good metal's, is left out, and so is their scattering of phonons. In our test, InAs, InSb and black phosphorus, whose calculated gaps are under 0.1 eV, came within 13% of their measured conductivities. Cu, TiC and θ-TaN came within 15% of the lattice's part in published calculations that have that scattering, but W was 4 times as high. Al was about 2 to 3.5 times as high as published even without it. TiN, HfN, TaC and NbC, which were checked for their high values, were 4 to 9 times as high as published lattice parts.", "Its harmonic spectrum, by frozen waves, leaves it unsettled whether any mode is imaginary. The lowest came out at 4i cm⁻¹ at q = (0, 1/2, 1).", "The remaining notes are on the crystal's structure and ground state.", "The ground state's bands, in r²SCAN+rVV10, touch or overlap only slightly, and that functional can close a real gap."]}, "run_times": {"this_property": ["Drawing of randomly displaced supercells: 1 s on 4 vCPUs (AMD EPYC).", "r²SCAN+rVV10 single point, 146 runs: from 26 s (30 atoms, 32 k-points) to 96 s (50 atoms, 24 k-points) on 16 vCPUs (AMD EPYC), summing to 2.1 h.", "phono3py, harmonic phonons, after a fit of force constants to given forces (10 atoms, 867 q-points): 31 s on 16 vCPUs (AMD EPYC).", "phono3py, phonon Boltzmann transport by relaxation times with three-phonon scattering, after a fit of force constants to given forces (10 atoms, 867 q-points): 69 s on 16 vCPUs (AMD EPYC).", "Together these used 33 vCPU-hours."]}}